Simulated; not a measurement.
{"formula": "CaSn5Se6", "space_group": "C2/m", "property": "relaxed structure and formation energy", "method": {"name": "r²SCAN+rVV10", "program": "dft", "known_error": "On compounds with a large volume per atom in our tests, it missed measured formation enthalpies by 0.06 eV per atom and volumes by 1.7% on average. Its competing phases and elements may have used any of our builds. Put on one zero, their energies agreed within 0.13 meV per atom in nine of ten, but about one magnetic run in fifty ended in another state."}, "notes": ["A learned potential took the relaxation's first steps, and DFT finished it. No distortion of lower symmetry was looked for, except any that an order of spins or orbitals brings, so the crystal may be unstable against one.", "The values with spin–orbit coupling rest on a further run, with no atom moved. All the others leave it out.", "The hull is built from a list of measured and predicted phases of these elements, in the same method. Most of those were relaxed by a learned potential and then loosely by DFT, which in a few left the potential's cell as it was.", "A label such as Sn1 counts that element's sites, in the structure's order.", "The formation energy is relative to fcc Ca, grey Sn and trigonal Se.", "Our list of phases has no other structure of this formula, so none was compared."], "caution": "Some of these results are doubtful; see the notes after them.", "structure": {"cell": {"a": 7.338, "b": 12.709, "c": 7.345, "beta": 109.46}, "sites": [["Ca", "2a", 0, 0, 0], ["Sn", "2d", 0, 0.5, 0.5], ["Sn", "4g", 0, 0.3305, 0], ["Sn", "4h", 0, 0.1631, 0.5], ["Se", "4i", 0.2458, 0, 0.7501], ["Se", "8j", 0.2461, 0.1648, 0.2457]], "relaxed_in": "r²SCAN+rVV10", "before_relaxation": {"source": "a calculated one from the Alexandria database", "space_group": "C2/m", "cell": {"a": 7.418, "b": 12.842, "c": 7.423, "beta": 109.43}, "sites": [["Ca", "2a", 0, 0, 0], ["Sn", "2d", 0, 0.5, 0.5], ["Sn", "4g", 0, 0.3309, 0], ["Sn", "4h", 0, 0.1634, 0.5], ["Se", "4i", 0.2462, 0, 0.7506], ["Se", "8j", 0.2464, 0.1647, 0.246]]}}, "values": {"formation_energy_eV_per_atom": -0.734, "energy_above_hull_meV_per_atom": 54, "cohesive_energy_eV_per_atom": 3.71, "band_gap_eV": 0.24, "gap_is_direct": true, "least_direct_gap_eV": 0.24, "density_g_per_cm3": 5.69, "volume_Å3_per_atom": 26.91, "magnetic_order": "none", "formation_energy_with_spin_orbit_eV_per_atom": -0.724, "band_gap_with_spin_orbit_eV": 0.19, "least_direct_gap_with_spin_orbit_eV": 0.19, "dimensions_of_bonding": 3, "is_polar": false, "nearest_neighbours_Å": {"Sn–Se": 2.95, "Ca–Se": 2.96}, "neighbours": {"Ca": "6 Se (4 at 2.96 and 2 at 2.97 Å) [CaSe₆ octahedron]", "Sn1": "6 Se (4 at 3.00 and 2 at 3.02 Å) [SnSe₆ octahedron]", "Sn2": "6 Se (2 at 2.96, 2 at 3.00 and 2 at 3.03 Å) [SnSe₆ octahedron]", "Sn3": "6 Se (2 at 2.95, 2 at 3.00 and 2 at 3.07 Å) [SnSe₆ octahedron]", "Se1": "5 Sn (2 at 2.95, 1 at 3.02 and 2 at 3.03 Å) and 1 Ca at 2.97 Å", "Se2": "1 Ca at 2.96 Å and 5 Sn (1 at 2.96, 3 at 3.00 and 1 at 3.07 Å)"}, "lowest_mixture_of_other_formulas": [{"formula": "SnSe", "space_group": "Pnma", "share_of_atoms": 0.833, "formation_energy_eV_per_atom": -0.478, "structure_is_from": "the Materials Project"}, {"formula": "CaSe", "space_group": "Fm-3m", "share_of_atoms": 0.167, "formation_energy_eV_per_atom": -2.337, "structure_is_from": "the Materials Project"}], "energy_above_that_mixture_meV_per_atom": 54}, "notes_on_the_results": {"notes": ["With a gap as narrow as this crystal's, r²SCAN+rVV10 can put the wrong valley lowest, as it does in Ge.", "Through its 6 Se, Ca shares edges with 12 Sn, and corners with 6 Sn. Through their 6 Se, Sn1 and Sn3 each share edges with 2 Ca and 10 Sn, and corners with 2 Ca and 4 Sn (Sn–Se–Sn 178 to 179°). Through its 6 Se, Sn2 shares edges with 3 Ca and 9 Sn, and corners with 6 Sn (Sn–Se–Sn 178 to 179°).", "The relaxed crystal is itself among the listed phases, one from Alexandria.", "No moments survive from a start with parallel spins.", "The band gap is direct, at the zone-boundary point k = (0, 1, 0). Here k is in the reciprocal axes of the conventional cell.", "Spin–orbit coupling changes the gap by at most a third, and on average narrows the direct gaps by under a third of the least one, so the bands are taken not to be inverted by it.", "In r²SCAN+rVV10, a gap as narrow as this crystal's is often half the real one, or less."]}, "run_times": {"relaxation_and_ground_state": ["The learned potential PET-MAD, first guess at the structure, which DFT may not use (12 atoms): 25 s on 4 vCPUs (AMD EPYC).", "r²SCAN+rVV10 single point, 2 runs (12 atoms): 10 s (36 k-points) and 19 s (3×3×3 k-mesh, spin-polarised) on 4 vCPUs (AMD EPYC).", "r²SCAN+rVV10 single point (12 atoms, 5×5×5 k-mesh): 11 s on 16 vCPUs (AMD EPYC).", "r²SCAN+rVV10 relaxation (12 atoms, 63 k-points, 5 steps): 16 s on 16 vCPUs (AMD EPYC).", "r²SCAN+rVV10 single point with band energies, 2 runs (12 atoms, 84 k-points): 12 s (bands at 25 k-points) and 29 s (bands at 130 k-points) on 16 vCPUs (AMD EPYC).", "r²SCAN+rVV10+SOC single point with band energies, 2 runs (12 atoms, 36 k-points): 16 s (with a search for the band edges over many further k-points) and 18 s (bands at 9 k-points) on 16 vCPUs (AMD EPYC).", "Together these used 31 vCPU-minutes."]}}